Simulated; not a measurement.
{"formula": "CaCu2F6", "space_group": "C2/m", "property": "relaxed structure and formation energy", "method": {"name": "r²SCAN+U (U = 3 eV on Cu)", "program": "dft", "known_error": "On oxides, oxysalts and halides of mono- and divalent Cu in our tests, each left out of the fit of its elements' energies, it missed measured formation enthalpies by 0.02 eV per atom on average. Its competing phases and elements may have used one too. Put on one zero, their energies agreed within 0.13 meV per atom in nine of ten, but about one magnetic run in fifty ended in another state."}, "notes": ["The hull is built from a list of measured and predicted phases of these elements, in the same method. Most of those were relaxed by a learned potential and then loosely by DFT, which in a few left the potential's cell as it was.", "The energies of the metals with a U, and of O₂, F₂ and Cl₂, each have a shift that is fitted to measured formation enthalpies.", "A label such as F1 counts that element's sites, in the structure's order.", "The formation energy is relative to fcc Ca, Cu's fitted energy and F₂'s fitted energy.", "Our list of phases has no other structure of this formula, so none was compared.", "Its gap is called direct or indirect in the zone of the magnetic cell, which is twice as large as the crystal's primitive cell and folds its bands.", "In our tests on five chlorides and bromides, the gap in r²SCAN with a U was up to 1.5 eV too narrow. We have tested no fluoride, whose gap may be several eV too narrow.", "r²SCAN+U can choose the wrong magnetic order, or give one to a crystal that really has none."], "caution": "Some of these results are doubtful; see the notes after them.", "values": {"formation_energy_eV_per_atom": -2.641, "energy_above_hull_meV_per_atom": 44, "band_gap_eV": 3.13, "gap_is_direct": false, "least_direct_gap_eV": 3.17, "density_g_per_cm3": 3.87, "volume_Å3_per_atom": 13.41, "magnetic_order": "antiferromagnetic", "kind_of_order_is_decided_in_this_method": true, "net_moment_μB_per_formula_unit": 0.0, "dimensions_of_bonding": 3, "is_polar": false, "nearest_neighbours_Å": {"Cu–F": 1.88, "Ca–F": 2.26}, "neighbours": {"Ca": "8 F (2 at 2.26, 4 at 2.33 and 2 at 2.78 Å)", "Cu": "6 F at 1.88 to 2.43 Å [CuF₆ octahedron, uneven bonds, angles 80 to 101°]", "F1": "2 Cu at 1.89 and 2.18 Å and 1 Ca at 2.26 Å", "F2": "3 Cu (2 at 1.96 and 1 at 2.43 Å, the nearest two 157° apart) and 1 Ca at 2.78 Å", "F3": "1 Cu at 1.88 Å and 2 Ca at 2.33 Å"}, "shortest_distances_of_other_pairs_Å": {"Cu–Cu": 3.1, "Ca–Cu": 3.56, "Ca–Ca": 3.84}, "lowest_mixture_of_other_formulas": [{"formula": "CaCuF4", "space_group": "I4/mcm", "share_of_atoms": 0.667, "formation_energy_eV_per_atom": -3.088, "structure_is_from": "the Materials Project"}, {"formula": "CuF2", "space_group": "P2_1/c", "share_of_atoms": 0.333, "formation_energy_eV_per_atom": -1.878, "structure_is_from": "the Materials Project"}], "energy_above_that_mixture_meV_per_atom": 44}, "structure": {"cell": {"a": 10.571, "b": 3.838, "c": 7.166, "beta": 123.88}, "sites": [["Ca", "2a", 0, 0, 0], ["Cu", "4i", 0.1744, 0, 0.6072], ["F", "4i", 0.0037, 0, 0.6883], ["F", "4i", 0.2895, 0, 0.3939], ["F", "4i", 0.3513, 0, 0.9003]], "relaxed_in": "r²SCAN+U (U = 3 eV on Cu)", "before_relaxation": {"source": "a calculated one from the Alexandria database", "space_group": "C2/m", "cell": {"a": 10.895, "b": 3.856, "c": 7.24, "beta": 124.34}, "sites": [["Ca", "2a", 0, 0, 0], ["Cu", "4i", 0.1739, 0, 0.6113], ["F", "4i", 0.0036, 0, 0.6877], ["F", "4i", 0.2865, 0, 0.3922], ["F", "4i", 0.3531, 0, 0.906]]}}, "notes_on_the_results": {"notes": ["DFT reaches this structure both by itself and after a learned potential has taken the relaxation's first steps. No distortion of lower symmetry was looked for, except any that an order of spins or orbitals brings, so the crystal may be unstable against one.", "Through its 8 F, Ca shares edges with 2 Ca and 6 Cu, and corners with 2 Cu. Through its 6 F, Cu shares edges with 3 Ca and 3 Cu, and corners with 1 Ca and 2 Cu (Cu–F–Cu 157°).", "Occupations of the d shells' natural orbitals, out of 1 for each spin, with U = 3 eV on Cu: Cu, majority 1.00 × 2, 0.99 × 3 and minority 1.00 × 2, 0.99 × 2, 0.21.", "The electrons with a U may settle in several states, and this is the lowest that a search found in this cell."]}, "run_times": {"relaxation_and_ground_state": ["The learned potential PET-MAD, first guess at the structure, which DFT may not use (9 atoms): 17 s on 4 vCPUs (AMD EPYC).", "r²SCAN+U single point, 15 runs: from 7 s (9 atoms, 80 k-points, light settings) to 17 s (9 atoms, 80 k-points, spin-polarised) on 4 vCPUs (AMD EPYC), summing to 3.4 min.", "r²SCAN+U single point, 8 runs (spin-polarised): from 7 s (18 atoms, 36 k-points, light settings) to 20 s (18 atoms, 180 k-points) on 16 vCPUs (AMD EPYC), summing to 93 s.", "r²SCAN+U search for the lowest filling of the orbitals, 3 runs (spin-polarised, light settings): from 14 s (18 atoms, 12 k-points) to 25 s (9 atoms, 24 k-points) on 4 vCPUs (AMD EPYC), summing to 60 s.", "r²SCAN+U relaxation, 3 runs (spin-polarised): from 10 s (9 atoms, 60 k-points, 5 steps) to 49 s (18 atoms, 180 k-points, 6 steps) on 16 vCPUs (AMD EPYC), summing to 76 s.", "r²SCAN+U single point with band energies, 2 runs (18 atoms, 180 k-points, spin-polarised): 40 s (bands at 67 k-points) and 53 s (bands at 155 k-points) on 16 vCPUs (AMD EPYC).", "Together these used 89 vCPU-minutes."]}}